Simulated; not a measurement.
{"material": "amorphous SiO₂/largely crystalline HfO₂ with an oxide layer of 50% Ce and 50% In", "family": "dipole layers between amorphous silica and largely crystalline hafnia", "design": {"dopant": "Ce", "codopant": "In", "share": 50}, "added_cations_1e14_per_cm2": {"Ce": 3.63, "In": 3.63}, "method": "Learned potentials made this structure. NEP89 quenched the two films, and PET-MAD relaxed them, and then, with every mass set to 25 u, melted the middle of the stack at 5000 K, held it at 3200 K for 4.5 ps, cooled it to 1400 K in 9 ps and then to 100 K, and relaxed it. r²SCAN at 500 eV (PAW, Γ point, dipole correction) then relaxed it for up to 12 steps, towards 0.12 eV/Å. Atoms tagged 0 stayed where the potentials put them, and those tagged 2 moved as one body. The undoped stacks' and crystalline oxides' values were calculated beforehand in the DFT code, with the same PAW files. A threshold shift is the vacuum step of a blank, which is the same stack with a layer of HfO₂, less this stack's.", "check_against_measurements": "This method missed its check: for six elements, differences between mean shifts were 0.32 V off, where 0.25 was allowed and predicting no change gives 0.44. That supports a large change's direction, and not its size. The other quantities are unchecked. No measured shift was compared for Ce. No measured shift was compared for In.", "limits": "There is no silicon channel, gate metal or fixed charge, and the layer was put at the interface by hand. The potentials have no explicit long-range electrostatics. PET-MAD's energies favour large dipoles more than r²SCAN's do, so it probably exaggerates differences between layers. The slab's free faces can set its gap. The melt's height is fixed by an assumed volume for each oxide, which the added thickness mostly repeats.", "note": "This is one small glass. Its step scatters from glass to glass by 0.6 to 1.2 V, depending on the layer, so only the mean of many is a prediction. A state's shares are as the DFT code divides it among the atoms, and another division would give other shares.", "zero_of_the_shifts": "The blank only adds HfO₂ to HfO₂, which should shift nothing, yet its vacuum step lies 0.26 ± 0.05 V from that of the stack with no layer, for an unknown cause. So the zero of these shifts is unsure by about that much, and those from the blank were mostly more negative than the measured ones.", "threshold_shift_of_all_cells_V": {"mean": -0.339, "standard_error": 0.061, "cells": 121, "mean_from_the_stack_with_no_layer": -0.083}, "r2SCAN": {"vacuum_step_hafnia_less_silica_eV": -1.703, "slab_gap_eV": 1.457, "highest_filled_state_shares": {"O": 0.95, "Si": 0.02, "Hf": 0.01, "Ce": 0.01, "In": 0.01}, "lowest_empty_state_shares": {"O": 0.03, "Si": 0.0, "Hf": 0.0, "Ce": 0.96, "In": 0.0}, "threshold_shift_V": 0.408, "largest_force_left_eV_per_angstrom": 0.68, "dopants": {"Ce": {"effective_coordination_number": 4.75, "oxygen_bond_angstrom": 2.214, "share_of_its_oxygens_on_Si": 0.21, "share_of_its_oxygens_on_Hf": 0.68}, "In": {"effective_coordination_number": 4.01, "oxygen_bond_angstrom": 2.063, "share_of_its_oxygens_on_Si": 0.6, "share_of_its_oxygens_on_Hf": 0.2}}, "Si_O_Si_bridges": 39, "oxygens_on_one_Si": 18, "O_O_bonds": 0}, "structure_from_the_learned_potentials": {"cell_angstrom": [10.5, 10.5, 29.0], "elements": "O O Si O O O O Si O O O Si O O O Si O Si Si O O O O O O O Si O Si Si O O O Si O O Si O Si O Si O O O O Si O O Si O Si O O O O Si O O Si O O Si Si O O Si Si O Si Si O O O O Hf O O O O O O O O O Hf Hf O Hf Hf O O Hf O Hf O O O Hf O Hf Hf O O O O O O Hf Hf O O O Hf Hf O O Hf O Hf O O Hf O O O Hf O O O O Hf Hf O Hf O O O Hf O O O O Hf Hf O O Ce O O O O O Ce O In O O In O Ce Ce O In O O In", "tags": "1000100110000110010010110010011010101111100110011111001110000100111100112212111222122212111221121121212122212211121212112222122111122211211121211111111111111111111111", "positions_angstrom": [[6.332, 8.978, 9.744], [10.329, 9.98, 5.295], [3.38, 1.358, 5.998], [6.757, 5.049, 8.192], [0.912, 9.316, 9.712], [6.169, 8.656, 5.495], [4.841, 9.188, 7.677], [2.192, 9.463, 10.735], [4.623, 3.83, 12.351], [3.032, 5.545, 5.07], [8.821, 7.913, 5.371], [7.364, 7.682, 6.038], [7.902, 3.769, 6.223], [2.695, 9.302, 15.822], [3.162, 2.087, 10.17], [0.332, 0.782, 6.113], [10.494, 8.426, 7.403], [4.217, 2.057, 8.981], [10.331, 9.633, 8.492], [9.469, 2.91, 8.219], [9.303, 4.007, 10.662], [4.723, 3.605, 8.819], [5.552, 5.391, 10.518], [5.305, 0.87, 9.269], [10.488, 4.592, 6.515], [1.016, 7.548, 5.104], [10.302, 3.406, 9.534], [3.54, 8.05, 5.732], [9.413, 3.357, 6.658], [5.772, 4.897, 12.078], [3.287, 4.177, 15.179], [0.295, 0.471, 7.717], [0.591, 2.201, 10.263], [10.304, 8.426, 5.773], [5.292, 6.231, 12.841], [1.853, 0.997, 5.678], [5.885, 7.015, 14.168], [9.733, 5.962, 13.378], [1.909, 1.905, 11.167], [10.038, 3.318, 13.707], [2.313, 5.431, 15.28], [9.912, 2.078, 5.791], [6.963, 6.157, 5.735], [6.931, 3.185, 10.121], [0.855, 4.536, 8.981], [3.625, 4.202, 5.836], [1.872, 6.428, 7.235], [1.032, 6.119, 11.105], [7.747, 8.382, 9.163], [3.619, 9.466, 9.942], [6.031, 4.312, 9.403], [4.521, 1.188, 14.707], [3.558, 1.579, 7.605], [3.666, 2.724, 5.146], [6.092, 8.918, 16.392], [5.03, 9.762, 9.175], [1.936, 0.324, 11.614], [4.324, 0.111, 5.531], [2.386, 6.914, 5.752], [5.187, 4.408, 6.204], [7.48, 7.823, 7.638], [9.932, 4.763, 14.363], [4.714, 9.126, 6.076], [2.556, 3.998, 7.06], [10.153, 8.67, 12.921], [7.996, 3.297, 11.363], [9.833, 7.485, 17.245], [2.065, 2.836, 12.452], [6.7, 4.818, 6.581], [1.29, 4.928, 7.471], [8.377, 7.288, 10.156], [8.815, 9.639, 9.032], [6.393, 5.872, 23.866], [1.143, 8.626, 22.105], [6.853, 4.318, 16.295], [1.134, 5.898, 21.914], [4.621, 8.126, 18.412], [5.156, 0.151, 17.95], [0.234, 10.298, 15.194], [4.646, 8.628, 22.093], [4.645, 0.652, 21.908], [6.393, 0.622, 23.861], [4.586, 7.895, 14.512], [2.89, 5.873, 23.86], [9.895, 9.746, 22.403], [8.141, 1.909, 23.498], [1.078, 3.72, 18.58], [8.142, 7.158, 23.495], [1.149, 2.024, 19.68], [9.666, 2.09, 19.743], [1.015, 0.588, 18.38], [4.643, 1.91, 23.492], [4.641, 3.376, 22.103], [4.546, 0.443, 19.79], [9.842, 2.201, 16.602], [9.892, 8.31, 23.93], [0.186, 8.787, 17.766], [8.069, 0.943, 19.864], [6.39, 8.313, 23.917], [4.426, 6.529, 19.738], [4.642, 7.162, 23.487], [9.843, 9.926, 20.34], [6.39, 3.063, 23.927], [6.474, 7.234, 19.736], [1.138, 3.373, 22.102], [9.89, 5.868, 23.866], [8.148, 8.622, 22.105], [4.068, 8.07, 16.418], [9.888, 4.492, 22.395], [9.889, 3.061, 23.923], [10.339, 7.292, 20.02], [9.889, 4.733, 20.332], [10.011, 4.063, 17.235], [2.889, 4.494, 22.395], [2.768, 6.502, 16.393], [2.896, 8.312, 23.916], [6.607, 8.817, 18.332], [9.896, 0.62, 23.874], [10.021, 0.279, 16.973], [3.008, 4.813, 20.286], [2.89, 3.062, 23.922], [2.896, 9.745, 22.392], [8.148, 0.647, 21.917], [4.644, 5.898, 21.91], [2.415, 7.275, 19.567], [1.141, 1.909, 23.494], [2.897, 0.621, 23.859], [9.92, 7.647, 15.649], [7.02, 2.758, 15.101], [6.43, 9.888, 20.202], [5.022, 3.494, 19.173], [6.392, 4.494, 22.397], [8.139, 3.369, 22.103], [1.139, 7.16, 23.494], [5.682, 2.983, 17.326], [6.302, 4.617, 20.309], [8.14, 5.897, 21.914], [1.149, 5.682, 19.724], [4.766, 5.303, 18.284], [2.828, 9.897, 20.267], [1.138, 0.651, 21.914], [2.36, 8.321, 11.883], [6.399, 9.745, 22.392], [0.959, 8.924, 19.659], [8.301, 7.59, 17.839], [8.824, 4.738, 15.588], [5.979, 0.887, 16.081], [6.257, 1.917, 19.81], [8.173, 1.908, 12.104], [8.137, 4.385, 17.942], [7.188, 7.765, 13.639], [8.155, 0.192, 15.162], [1.447, 8.81, 14.22], [0.742, 4.847, 15.49], [9.69, 7.004, 11.656], [10.461, 6.068, 17.816], [6.131, 5.916, 15.364], [8.678, 8.81, 14.428], [8.148, 0.002, 18.031], [2.794, 6.058, 11.84], [8.209, 5.984, 19.666], [2.148, 6.312, 13.882], [8.688, 1.901, 14.1], [7.306, 4.451, 12.339], [3.444, 2.13, 19.552], [3.617, 2.737, 13.79]]}, "structure_after_r2SCAN": {"cell_angstrom": [10.5, 10.5, 29.0], "elements": "O O Si O O O O Si O O O Si O O O Si O Si Si O O O O O O O Si O Si Si O O O Si O O Si O Si O Si O O O O Si O O Si O Si O O O O Si O O Si O O Si Si O O Si Si O Si Si O O O O Hf O O O O O O O O O Hf Hf O Hf Hf O O Hf O Hf O O O Hf O Hf Hf O O O O O O Hf Hf O O O Hf Hf O O Hf O Hf O O Hf O O O Hf O O O O Hf Hf O Hf O O O Hf O O O O Hf Hf O O Ce O O O O O Ce O In O O In O Ce Ce O In O O In", "tags": "1000100110000110010010110010011010101111100110011111001110000100111100112212111222122212111221121121212122212211121212112222122111122211211121211111111111111111111111", "positions_angstrom": [[6.324, 9.026, 9.735], [10.329, 9.98, 5.295], [3.38, 1.358, 5.998], [6.757, 5.049, 8.192], [0.891, 9.336, 9.714], [6.169, 8.656, 5.495], [4.841, 9.188, 7.677], [2.176, 9.593, 10.679], [4.414, 4.389, 12.371], [3.032, 5.545, 5.07], [8.821, 7.913, 5.371], [7.364, 7.682, 6.038], [7.902, 3.769, 6.223], [2.38, 9.87, 15.755], [3.14, 2.148, 10.179], [0.332, 0.782, 6.113], [10.494, 8.426, 7.403], [4.201, 2.079, 8.982], [10.331, 9.633, 8.492], [9.469, 2.91, 8.219], [9.225, 4.137, 10.631], [4.723, 3.605, 8.819], [5.526, 5.582, 10.385], [5.306, 0.91, 9.269], [10.488, 4.592, 6.515], [1.016, 7.548, 5.104], [10.234, 3.504, 9.533], [3.54, 8.05, 5.732], [9.413, 3.357, 6.658], [5.67, 5.312, 11.978], [2.731, 5.26, 14.476], [0.295, 0.471, 7.717], [0.53, 2.289, 10.239], [10.304, 8.426, 5.773], [5.26, 6.745, 12.621], [1.853, 0.997, 5.678], [5.619, 7.612, 13.985], [9.126, 6.652, 13.608], [1.846, 2.023, 11.128], [9.86, 4.107, 13.779], [1.804, 6.328, 15.332], [9.912, 2.078, 5.791], [6.963, 6.157, 5.735], [6.841, 3.291, 10.234], [0.812, 4.621, 8.992], [3.625, 4.202, 5.836], [1.872, 6.428, 7.235], [0.872, 6.264, 11.503], [7.732, 8.424, 9.149], [3.594, 9.575, 9.912], [5.987, 4.38, 9.408], [4.15, 1.853, 14.768], [3.558, 1.579, 7.605], [3.666, 2.724, 5.146], [5.698, 9.706, 16.271], [5.029, 9.805, 9.157], [1.85, 0.437, 11.58], [4.324, 0.111, 5.531], [2.386, 6.914, 5.752], [5.187, 4.408, 6.204], [7.48, 7.823, 7.638], [9.588, 5.467, 14.565], [4.714, 9.126, 6.076], [2.556, 3.998, 7.06], [9.937, 9.212, 12.827], [7.918, 3.556, 11.435], [9.461, 8.302, 17.199], [1.883, 2.903, 12.449], [6.7, 4.818, 6.581], [1.29, 4.928, 7.471], [8.372, 7.376, 10.186], [8.806, 9.674, 9.002], [6.098, 7.004, 23.756], [0.847, 9.758, 21.996], [6.542, 5.027, 16.263], [0.839, 7.03, 21.804], [4.261, 9.05, 18.292], [4.942, 1.03, 17.901], [0.052, 11.228, 14.996], [4.351, 9.76, 21.984], [4.35, 1.785, 21.799], [6.098, 1.754, 23.752], [4.179, 8.24, 14.375], [2.595, 7.005, 23.75], [9.6, 10.878, 22.293], [7.846, 3.041, 23.388], [0.855, 4.59, 18.627], [7.846, 8.29, 23.386], [0.957, 2.761, 19.588], [9.354, 3.156, 19.249], [0.749, 1.401, 18.236], [4.347, 3.043, 23.382], [4.346, 4.508, 21.993], [4.292, 1.482, 19.687], [9.558, 2.942, 16.517], [9.597, 9.443, 23.82], [-0.158, 9.616, 17.689], [7.796, 1.95, 19.701], [6.095, 9.445, 23.808], [4.154, 7.508, 19.631], [4.347, 8.295, 23.377], [9.601, 11.111, 20.212], [6.095, 4.195, 23.817], [6.134, 8.302, 19.724], [0.843, 4.506, 21.993], [9.594, 7.001, 23.756], [7.853, 9.755, 21.995], [3.781, 8.683, 16.313], [9.592, 5.625, 22.286], [9.594, 4.193, 23.813], [10.018, 8.312, 19.925], [9.569, 5.72, 20.204], [9.546, 4.642, 17.605], [2.594, 5.626, 22.286], [2.488, 7.089, 16.548], [2.601, 9.444, 23.807], [6.246, 9.763, 18.263], [9.601, 1.752, 23.765], [9.715, 0.988, 16.792], [2.775, 5.874, 20.134], [2.595, 4.194, 23.813], [2.6, 10.877, 22.282], [7.853, 1.779, 21.808], [4.348, 7.03, 21.8], [2.08, 8.299, 19.458], [0.846, 3.041, 23.385], [2.602, 1.753, 23.75], [9.58, 8.478, 15.622], [6.839, 3.371, 15.169], [6.16, 10.96, 20.126], [4.701, 4.51, 19.033], [6.097, 5.626, 22.287], [7.844, 4.502, 21.993], [0.844, 8.292, 23.384], [5.178, 3.848, 17.184], [5.923, 5.707, 20.23], [7.845, 7.029, 21.804], [0.829, 6.68, 19.603], [4.66, 6.331, 18.135], [2.498, 11.034, 20.157], [0.843, 1.783, 21.804], [2.297, 8.554, 11.899], [6.104, 10.878, 22.282], [0.68, 9.893, 19.537], [7.926, 8.487, 17.772], [8.525, 5.336, 15.807], [5.779, 1.566, 15.962], [5.967, 2.966, 19.662], [8.149, 2.268, 12.324], [7.603, 5.168, 18.06], [6.744, 8.63, 13.52], [8.004, 0.77, 15.237], [1.233, 9.707, 13.984], [0.389, 5.593, 15.658], [9.591, 7.346, 11.775], [10.003, 6.865, 17.823], [5.967, 6.559, 15.179], [8.389, 9.436, 14.255], [7.788, 0.909, 17.953], [2.611, 6.46, 12.379], [7.815, 6.932, 19.554], [1.502, 7.369, 14.117], [8.681, 2.557, 14.272], [7.164, 4.766, 12.301], [3.12, 3.128, 19.406], [3.345, 3.365, 13.786]]}, "run_times": ["melt and quench of 2 cells with the learned potential PET-MAD, 64 runs (166 atoms): 2,064 to 6,425 s each on 4 vCPUs (AMD EPYC, Intel Xeon).", "r²SCAN relaxation, 127 runs (166 atoms): 439 to 4,465 s each on 16 vCPUs (AMD EPYC, Intel Xeon).", "HSE06 single point, 4 runs (166 atoms): 802 to 1,595 s each on 16 vCPUs (AMD EPYC, Intel Xeon).", "r²SCAN relaxation, with no result as it passed its time limit: 21,604 s on 16 vCPUs (AMD EPYC)."]}